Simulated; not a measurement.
{"formula": "MnFeCrO4", "space_group": "P4_122", "property": "refractive index and optical absorption", "method": {"name": "r²SCAN+U by independent particles, moved to HSE06's gap, without excitons, local fields, phonons or spin–orbit coupling", "program": "dft", "known_error": "We have no test on magnets, and in our tests on 54 other crystals with direct gaps over 1.2 eV, it missed the refractive index measured below the gap by 3% on average."}, "notes": ["In a magnet one shift for all transitions is crude, and those within an ion's own shell, which colour many such crystals, are missing.", "The onsets share the error of HSE06's gap. In our tests on 44 magnetic insulators of 3d metals, HSE06 missed the measured gap, mostly an edge of absorption, by 0.7 eV on average, and was usually too wide.", "The remaining notes are on the crystal's structure and ground state.", "In our tests on oxides, the gap in r²SCAN with a U missed measured ones by 0.5 eV on average, and was about as often too wide as too narrow.", "r²SCAN+U can choose the wrong magnetic order, or give one to a crystal that really has none."], "structure": {"cell": {"a": 6.004, "c": 8.502}, "sites": [["Mn", "4c", 0.2521, 0.2521, 0.375], ["Fe", "4a", 0, 0.251, 0], ["Cr", "4b", 0.5, 0.2491, 0], ["O", "8d", 0.0249, 0.2532, 0.7606], ["O", "8d", 0.2538, 0.4741, 0.9847]], "relaxed_in": "r²SCAN+U (U = 1.7 eV on Mn, 2.5 eV on Fe and 1 eV on Cr)", "starting_structure": "a calculated one from the Open Quantum Materials Database"}, "values": {"refractive_index_at_long_wavelengths": 2.23, "electronic_permittivity": 4.96, "refractive_index_at_589_nm": 2.38, "refractive_index_at_589_nm_by_polarisation": {"across c": 2.37, "along c": 2.39}, "birefringence_at_long_wavelengths": 0.004, "birefringence_at_589_nm": 0.013, "abbe_number": null, "onset_of_direct_absorption_at_1_per_μm_eV": 2.71, "onset_above_band_gap_eV": 0.03, "onset_of_direct_absorption_at_10_per_μm_eV": 2.85, "direct_absorption_at_589_nm_per_μm": 0, "efficiency_of_an_ideal_solar_cell_0.5_μm_thick_by_direct_absorption_percent": 8.7}, "ground_state": {"method": "r²SCAN+U", "program": "dft", "energy_above_hull_meV_per_atom": 0, "magnetic_order": "ferrimagnetic"}, "notes_on_the_results": {"notes": ["Every transition is moved up by 0.84 eV, which makes the least direct gap 2.68 eV, as in HSE06. That is also its band gap.", "The transition across r²SCAN+U's least direct gap, at X, is weak: its Kane energy 2|p|²/m is 0.03 eV, as a mean over polarisations (0.00 across c and 0.09 along c). That is summed over the 2 transitions within about 0.03 eV of the lowest. No transition at that point up to 3.0 eV higher has a mean Kane energy of 1 eV.", "The polarisations' onsets lie close together: their spread, from where one reaches 1 per μm to where all do, is 0.02 eV.", "Up to 10 eV, the mean ε₂, smoothed by 0.1 eV, has peaks of 3.8 at 4.8 eV, 3.7 at 6.4 eV and 5.2 at 7.9 eV.", "The mean index rises by 0.1969 from 656 to 486 nm, for an Abbe number of 7.0, which doesn't count, since the crystal absorbs at or near those wavelengths.", "Sunlight (AM1.5G) offers 4.2 mA/cm² above the band gap of 2.68 eV, of which a film 500 nm thick on a mirror, with no reflection at its front, absorbs 4.0. With only the radiative loss of a perfect absorber with that gap, a film's efficiency would be 8.7%."]}, "run_times": {"this_property": ["HSE06 single point with band energies (28 atoms, 32 k-points, bands at 2 k-points, spin-polarised): 1.7 min on 16 vCPUs (AMD EPYC).", "r²SCAN+U single point with independent-particle optics (28 atoms, 108 k-points, 276 bands, k·p interpolation between the k-points, spin-polarised): 2.1 min on 16 vCPUs (AMD EPYC).", "r²SCAN+U single point with independent-particle optics (28 atoms, 108 k-points, 1 k-point for the optics, 98 empty bands, spin-polarised): 91 s on 16 vCPUs (AMD EPYC).", "Together these used 84 vCPU-minutes."]}}